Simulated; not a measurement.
{"formula": "LiIO2F2", "space_group": "Cmcm", "property": "band gap", "method": {"name": "HSE06, without phonons or spin–orbit coupling, but for the values that name the coupling", "program": "dft", "known_error": "In our tests on crystals other than halides to which it gave 4 to 6 eV, HSE06 missed 14 measured band gaps by 0.4 eV on average, nearly always too narrow, and 28 edges of absorption by as much, either way."}, "notes": ["HSE06's band edges were sought on its k-mesh, at points where the ground state's bands lie at or near their edges, and where its own levels pointed to a narrower gap. So a place that symmetry doesn't fix is usually taken from those bands, and is only rough.", "The change that spin–orbit coupling makes to the gap is from HSE06 made self-consistent with it.", "Coordinates of k are in the reciprocal axes of the conventional cell."], "structure": {"cell": {"a": 6.733, "b": 6.62, "c": 7.134}, "sites": [["Li", "4a", 0, 0, 0], ["I", "4c", 0, 0.4594, 0.25], ["O", "8f", 0, 0.2915, 0.054], ["F", "8g", 0.1978, 0.9537, 0.25]], "relaxed_in": "r²SCAN", "starting_structure": "a calculated one, made by putting other elements into a structure from the Materials Project or the Crystallography Open Database and relaxing it with the learned potential PET-OMat"}, "values": {"band_gap_eV": 5.76, "gap_type": "indirect", "valence_top_at": "near k = (0.58, 0, 0.39)", "conduction_bottom_at": "near k = (0.56, 0.08, 0)", "least_direct_gap_eV": 5.97, "least_direct_gap_at": "near k = (0.56, 0.02, 0.25)", "band_gap_with_spin_orbit_eV": 5.7, "least_direct_gap_with_spin_orbit_eV": 5.89}, "ground_state": {"method": "r²SCAN", "program": "dft", "energy_above_hull_meV_per_atom": 0, "band_gap_eV": 4.76, "band_gap_with_spin_orbit_eV": 4.69, "magnetic_order": "none"}, "run_times": {"this_property": ["HSE06 single point with band energies (12 atoms, 32 k-points, bands at 3 k-points): 8 s on 16 vCPUs (AMD EPYC).", "HSE06+SOC single point with band energies (12 atoms, 32 k-points, bands at 3 k-points): 45 s on 16 vCPUs (AMD EPYC).", "Together these used 14 vCPU-minutes."]}}